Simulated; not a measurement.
{"formula": "Na6GaP3", "space_group": "P-1", "property": "orbital make-up of the electronic states", "method": {"name": "r²SCAN, with Löwdin's projections of the states", "program": "our DFT code", "known_error": "In our tests on 61 crystals, our DFT code and VASP agreed within 0.05 eV on a centre and 1 point on a share nine times in ten, but another choice of orbitals often changes a share by 10 to 60% of itself, and typically moves a centre by 0.1 eV, or by 0.3 for an early metal's d and 0.7 for a metal's p."}, "notes": ["Our DFT code projects the states on free atoms' orbitals, made orthogonal by Löwdin's method, and our own script averages over energy, so counts and shares are approximate.", "A shell's centre is the mean energy of the middle 80% of its filled states, over all its element's atoms, and its marks are the means around their 10% and 90% points. Its count includes its share of the bonds, so a formally empty shell has one too.", "Energies are from the valence-band top, and states are counted down to −17 eV. A shell may have gaps between its marks, so its centre is a mean and needn't be a level. Weight in a distant band can pull a mark far out, and the centre too.", "The shares of the highest filled and the lowest empty state are means over any states that are degenerate with them. Those within 0.3 eV can differ, since a flatter band nearby can outweigh that state.", "The remaining notes are on the crystal's structure and ground state.", "The gap in r²SCAN is typically 20 to 30% too narrow, by our tests."], "caution": "Some of these results are doubtful; see the notes after them.", "structure": {"cell": {"a": 7.894, "b": 7.956, "c": 16.793, "alpha": 94.3, "beta": 94.99, "gamma": 119.66}, "sites": [["Na", "2i", 0.0228, 0.3284, 0.0675], ["Na", "2i", 0.0432, 0.728, 0.3033], ["Na", "2i", 0.1031, 0.0809, 0.1963], ["Na", "2i", 0.1646, 0.4758, 0.4316], ["Na", "2i", 0.2102, 0.9281, 0.6975], ["Na", "2i", 0.2318, 0.2312, 0.5571], ["Na", "2i", 0.2449, 0.8724, 0.5013], ["Na", "2i", 0.2882, 0.6583, 0.8025], ["Na", "2i", 0.3103, 0.0191, 0.0582], ["Na", "2i", 0.3629, 0.7457, 0.1951], ["Na", "2i", 0.3715, 0.6261, 0.9991], ["Na", "2i", 0.4482, 0.4716, 0.3058], ["Ga", "2i", 0.29, 0.2916, 0.8742], ["Ga", "2i", 0.4529, 0.1238, 0.3745], ["P", "2i", 0.0113, 0.3178, 0.8815], ["P", "2i", 0.1544, 0.1142, 0.3798], ["P", "2i", 0.2405, 0.5944, 0.6182], ["P", "2i", 0.303, 0.0068, 0.8817], ["P", "2i", 0.4143, 0.4189, 0.1307], ["P", "2i", 0.4455, 0.8257, 0.371]], "relaxed_in": "r²SCAN", "starting_structure": "a calculated one from the Open Quantum Materials Database"}, "values": {"filled_shells": {"Ga 4s": {"electrons_per_atom": 1.1, "centre_eV": -6.69, "lower_mark_eV": -10.0, "upper_mark_eV": -4.5}, "Ga 4p": {"electrons_per_atom": 2.0, "centre_eV": null, "lower_mark_eV": null, "upper_mark_eV": -1.3}, "P 3p": {"electrons_per_atom": 4.5, "centre_eV": -1.14, "lower_mark_eV": -3.1, "upper_mark_eV": -0.2}}, "shares_within_0.3_eV_of_the_valence_band_top_percent": {"P 3p": 95, "the rest": 5}, "shares_within_0.3_eV_of_the_conduction_band_bottom_percent": {"Ga 4p": 21, "P 3p": 11, "Ga 4s": 2, "the rest": 66}, "shares_of_the_highest_filled_state_percent": {"P 3p": 96, "the rest": 4}, "shares_of_the_lowest_empty_state_percent": {"P 3p": 4, "Ga 4s": 3, "Ga 4p": 3, "the rest": 90}}, "ground_state": {"method": "r²SCAN", "program": "our DFT code", "energy_above_hull_meV_per_atom": 0, "magnetic_order": "none"}, "notes_on_the_results": {"notes": ["Part of Ga 4p lies far down, among the s bands, which pull its lower mark down to −8.8 eV, and can pull its centre too, which comes out at −4.01 eV, so neither is given as a value.", "The rest of the states lies in shells that aren't named, such as most elements' outer s, or in no orbital, as between the atoms. At the conduction-band bottom it is so large that the named shells are a poor description. Most metals' empty p shells aren't projected on, so their neighbours' counts and shares take in part of that weight."]}, "run_times": {"this_property": ["Our DFT code, r²SCAN single point with density of states (40 atoms, 48 k-points, 256-point k-mesh for the density of states): 3.8 min on 16 vCPUs (AMD EPYC)."]}}